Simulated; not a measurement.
{"formula": "Zr2Co", "space_group": "I4/mcm", "property": "surface energy and work function", "of": {"face": "(2 1 1)", "termination": "Co, with Zr at 0.19 Å beneath it as cut"}, "method": {"name": "r²SCAN on a slab", "program": "dft", "known_error": "In our r²SCAN tests on four faces of Fe and Ni, work functions were 0.25 to 1.0 eV too low, and Fe's mean surface energy matched measurement; other magnets' are untested."}, "notes": ["The surface stress is rough: in our test on one face of a metal, it went from 0.8 to 1.9 N/m with the mesh and the thickness.", "The moments are sizes, for each element's outermost atoms, however deep those lie. Each is within a sphere whose radius is about 0.4 of its atom's shortest bond, so a change in that bond at the face changes the value by that alone.", "The cut breaks 29.4 Zr–Zr (3.10 to 3.57 Å), 18.1 Zr–Co (2.71 to 2.72 Å) and 2.3 Co–Co (2.80 Å) bonds per nm², for the two new faces together.", "The slab is bare and stoichiometric. A learned potential (PET-OMat) chose its cut and starting positions, from which r²SCAN relaxed it. A reconstruction may have been missed, and no other thickness was tried.", "The remaining notes are on the crystal's structure and ground state.", "r²SCAN puts the magnetic metals Cr, Fe and Co too low in energy beside many of their compounds, so one that has been made can seem unstable, most of all where that element is among its competing phases.", "r²SCAN can give a metal moments that are too large, or that the real one lacks, and can choose the wrong order."], "caution": "Some of these results are doubtful; see the notes after them.", "values": {"surface_energy_J_per_m2": 1.86, "work_function_eV": 3.86, "tensile_surface_stress_averaged_over_directions_N_per_m": 1.3, "outer_atoms_move_out_from_slab_middle_A": {"Co": -0.25}, "moment_within_spheres_of_topmost_atoms_μB": {"Co": 1.35}, "their_moment_within_spheres_in_the_crystal_μB": {"Co": 0.87}}, "structure": {"cell": {"a": 6.317, "c": 5.598}, "sites": [["Zr", "8h", 0.1752, 0.6752, 0], ["Co", "4a", 0, 0, 0.25]], "relaxed_in": "r²SCAN", "starting_structure": "a measured one from the Crystallography Open Database", "slab": {"atoms": 60, "thickness_A": 12.6, "surface_cell": {"a": 9.52, "b": 10.36, "gamma": 63.8}}}, "ground_state": {"method": "r²SCAN", "program": "dft", "energy_above_hull_meV_per_atom": 46, "magnetic_order": "antiferromagnetic"}, "notes_on_the_results": {"notes": ["The slab was started in the crystal's magnetic order, and no other was tried, but the spins of some Co atoms near a face turned over.", "The remaining notes are on the crystal's structure and ground state.", "Learned potentials relaxed some other structures of this formula and put them higher, and DFT didn't calculate them, so one may still be lower.", "In its magnetic order, a distortion strains the crystal by up to 0.3%, which is averaged out in the structure that is given."]}, "run_times": {"this_property": ["The learned potential PET-OMat, first guess at the structure, which DFT may not use (12 atoms): 8 s on 4 vCPUs (AMD EPYC).", "The learned potential PET-OMat, screening and relaxations of candidate slabs, 3 runs (at most 96 atoms): from 49 s (1 face) to 2.7 min (13 faces) on 16 vCPUs (AMD EPYC), summing to 4.4 min.", "r²SCAN relaxation in a fixed cell, 4 runs (spin-polarised, cell with vacuum): from 3.7 min (24 atoms, 49 k-points, 5 steps) to 13 min (60 atoms, 16 k-points, 8 steps) on 16 vCPUs (Intel Xeon), summing to 28 min.", "r²SCAN single point, 8 runs (spin-polarised): from 82 s (12 atoms, 968 k-points) to 13 min (48 atoms, 66 k-points, cell with vacuum) on 16 vCPUs, summing to 51 min.", "Together these used 22 vCPU-hours.", "These runs were for 4 cuts of its faces together."]}}